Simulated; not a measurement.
{"formula": "SrCa3(CO3)4", "space_group": "R32", "property": "orbital make-up of the electronic states", "method": {"name": "r²SCAN, with Löwdin's projections of the states", "program": "our DFT code", "known_error": "In our tests on 61 crystals, our DFT code and VASP agreed within 0.05 eV on a centre and 1 point on a share nine times in ten, but another choice of orbitals often changes a share by 10 to 60% of itself, and typically moves a centre by 0.1 eV, or by 0.3 for an early metal's d and 0.7 for a metal's p."}, "notes": ["Our DFT code projects the states on free atoms' orbitals, made orthogonal by Löwdin's method, and our own script averages over energy, so counts and shares are approximate.", "A shell's centre is the mean energy of the middle 80% of its filled states, over all its element's atoms, and its marks are the means around their 10% and 90% points. Its count includes its share of the bonds, so a formally empty shell has one too.", "What a shell has below the lowest energy that is counted, as in the 2s bands of N, O and F, is left out, so its count can be short.", "Energies are from the valence-band top, and states are counted down to −12 eV. A shell may have gaps between its marks, so its centre is a mean and needn't be a level. Weight in a distant band can pull a mark far out, and the centre too.", "The shares of the highest filled and the lowest empty state are means over any states that are degenerate with them. Those within 0.3 eV can differ, since a flatter band nearby can outweigh that state.", "The rest of the states lies in shells that aren't named, such as most elements' outer s, or in no orbital, as between the atoms. Most metals' empty p shells aren't projected on, so their neighbours' counts and shares take in part of that weight.", "The empty d shells of Sr and Ca are projected on for the shares, and not for the counts.", "The d shells of Sr and Ca are wide enough to take in part of the neighbours' states, so their weight in the filled states can be too high.", "The remaining notes are on the crystal's structure and ground state.", "The gap in r²SCAN is typically 20 to 30% too narrow, by our tests."], "values": {"filled_shells": {"C 2p": {"electrons_per_atom": 1.4, "centre_eV": -5.92, "lower_mark_eV": -6.3, "upper_mark_eV": -5.5}, "O 2p": {"electrons_per_atom": 4.9, "centre_eV": -3.07, "lower_mark_eV": -6.9, "upper_mark_eV": -0.6}}, "shares_within_0.3_eV_of_the_valence_band_top_percent": {"O 2p": 97, "Ca 3d": 2, "the rest": 1}, "shares_within_0.3_eV_of_the_conduction_band_bottom_percent": {"C 2p": 38, "O 2p": 19, "Ca 3d": 19, "Sr 4d": 5, "the rest": 19}, "shares_of_the_highest_filled_state_percent": {"O 2p": 99, "the rest": 1}, "shares_of_the_lowest_empty_state_percent": {"C 2p": 35, "Ca 3d": 22, "O 2p": 15, "Sr 4d": 5, "the rest": 23}}, "structure": {"cell": {"a": 10.159, "c": 8.736}, "sites": [["Sr", "3a", 0, 0, 0], ["Ca", "9d", 0.5324, 0, 0], ["C", "3b", 0, 0, 0.5], ["C", "9e", 0.466, 0, 0.5], ["O", "9e", 0.5929, 0, 0.5], ["O", "9e", 0.8735, 0, 0.5], ["O", "18f", 0.0072, 0.2064, 0.8262]], "relaxed_in": "r²SCAN", "starting_structure": "a calculated one from the Alexandria database"}, "ground_state": {"method": "r²SCAN", "program": "our DFT code", "energy_above_hull_meV_per_atom": 19, "magnetic_order": "none"}, "run_times": {"this_property": ["Our DFT code, r²SCAN single point with density of states, 2 runs (20 atoms, 4×4×4 k-mesh, 9×9×9 k-mesh for the density of states): 25 to 28 s each on 16 vCPUs (AMD EPYC).", "Of these, the runs added for the analysis of the shells (methods run: r²SCAN) used 6.7 vCPU-minutes.", "Of these, the runs added for the analysis of the band edges (methods run: r²SCAN) used 7.5 vCPU-minutes.", "A calculation may also rest on runs that weren't added for it."]}}